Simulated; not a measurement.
{"formula": "Na2LiAlAs2", "space_group": "Ibam", "property": "relaxed structure and formation energy", "method": {"name": "r²SCAN", "program": "dft", "known_error": "On compounds other than oxides and halides in our tests, it missed measured formation enthalpies by 0.06 eV per atom and volumes by 1.6% on average. Its competing phases and elements may have used any of our builds. Put on one zero, their energies agreed within 0.13 meV per atom in nine of ten, but about one magnetic run in fifty ended in another state."}, "notes": ["A learned potential took the relaxation's first steps, and DFT finished it. No distortion of lower symmetry was looked for, except any that an order of spins or orbitals brings, so the crystal may be unstable against one.", "The hull is built from a list of measured and predicted phases of these elements, in the same method. Most of those were relaxed by a learned potential and then loosely by DFT, which in a few left the potential's cell as it was.", "The formation energy is relative to bcc Na, bcc Li, fcc Al and black As (not its usual form).", "The gap in r²SCAN is typically 20 to 30% too narrow, by our tests."], "structure": {"cell": {"a": 5.933, "b": 13.799, "c": 6.056}, "sites": [["Na", "8j", 0.2319, 0.1774, 0], ["Li", "4a", 0, 0, 0.25], ["Al", "4b", 0.5, 0, 0.25], ["As", "8j", 0.2284, 0.3948, 0]], "relaxed_in": "r²SCAN", "before_relaxation": {"source": "a calculated one, made by putting other elements into a structure from the Materials Project or the Crystallography Open Database and relaxing it with the learned potential PET-OMat", "space_group": "Ibam", "cell": {"a": 5.968, "b": 13.976, "c": 6.101}, "sites": [["Na", "8j", 0.2332, 0.1776, 0], ["Li", "4a", 0, 0, 0.25], ["Al", "4b", 0.5, 0, 0.25], ["As", "8j", 0.2287, 0.3944, 0]]}}, "values": {"formation_energy_eV_per_atom": -0.764, "energy_above_hull_meV_per_atom": 9, "cohesive_energy_eV_per_atom": 2.94, "band_gap_eV": 1.83, "gap_is_direct": false, "least_direct_gap_eV": 2.11, "density_g_per_cm3": 3.08, "volume_Å3_per_atom": 20.66, "magnetic_order": "none", "dimensions_of_bonding": 3, "is_polar": false, "nearest_neighbours_Å": {"Al–As": 2.5, "Li–As": 2.64, "Na–As": 3.0}, "neighbours": {"Na": "5 As at 3.00 to 3.20 Å and 2 Li at 3.19 Å", "Li": "4 As at 2.64 Å and 2 Al at 2.97 Å [LiAs₄ tetrahedron, angles 105 to 113°]", "Al": "4 As at 2.50 Å, 2 Li at 2.97 Å and 2 Al at 3.03 Å [AlAs₄ tetrahedron, angles 105 to 114°]", "As": "2 Al at 2.50 Å, 2 Li at 2.64 Å and 5 Na at 3.00 to 3.20 Å"}, "shortest_distances_of_other_pairs_Å": {"Li–Li": 3.03, "Na–Al": 3.29, "Na–Na": 3.58}, "lowest_mixture_of_other_formulas": [{"formula": "Na3AlAs2", "space_group": "Ibam", "share_of_atoms": 0.667, "formation_energy_eV_per_atom": -0.661, "structure_is_from": "the Materials Project"}, {"formula": "Li3AlAs2", "space_group": "Ibam", "share_of_atoms": 0.333, "formation_energy_eV_per_atom": -0.763, "structure_is_by_analogy": true}], "energy_above_that_mixture_meV_per_atom": -69}, "notes_on_the_results": {"notes": ["Through its 5 As, Na shares edges with 8 Na, 2 Li and 2 Al, and corners with 4 Na (Na–As–Na 143°), 6 Li and 6 Al. Through its 4 As, Li shares edges with 4 Na, 2 Li and 2 Al, and corners with 12 Na and 4 Al. Through its 4 As, Al shares edges with 4 Na, 2 Li and 2 Al, and corners with 12 Na and 4 Li.", "The crystal lies 9 meV per atom above another structure of this formula, one built by analogy with a form of Na₂LiGaAs₂, in space group Cmce. That structure has a formation energy of −0.773 eV per atom and 20.5 Å³ per atom, and is listed with 24 atoms in its primitive cell. On its own mesh of k-points, that structure's gap is 2.0 eV in r²SCAN.", "The relaxed crystal is itself among the listed phases, one from Alexandria.", "No moments survive from a start with parallel spins.", "The band gap is indirect, from Γ to a point near k = (0, 1, 0.2). The least direct gap lies at a point near k = (0, 0.19, 0). Here k is in the reciprocal axes of the conventional cell."]}, "run_times": {"relaxation_and_ground_state": ["The learned potential PET-MAD, first guess at the structure, which DFT may not use (12 atoms): 12 s on 4 vCPUs (AMD EPYC).", "r²SCAN single point, 2 runs (12 atoms): 10 s (147 k-points) and 13 s (36 k-points, spin-polarised) on 4 vCPUs (Intel Xeon).", "r²SCAN relaxation (12 atoms, 36 k-points, 5 steps): 14 s on 4 vCPUs (Intel Xeon).", "r²SCAN single point with band energies, 4 runs (12 atoms, 36 k-points): from 11 s (bands at 7 k-points) to 21 s (bands at 61 k-points) on 4 vCPUs (Intel Xeon), summing to 59 s.", "Together these used 7.2 vCPU-minutes."]}}